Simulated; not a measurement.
{"formula": "YbMoO4Cl", "space_group": "P-1", "property": "dielectric response", "method": {"name": "r²SCAN finite displacements for the vibrations and the Born charges, by forces and Berry phases, and HSE06 perturbation theory for the electronic permittivity, at 0 K, in its magnetic order", "program": "dft", "known_error": "In our tests of this method on magnetic insulators in which HSE06 gave a value, most of them with a U, the electronic permittivity was typically 5% from the measured one (12 crystals, whose mean errors reached 10%), and the static one typically 7% (15, many measured at room temperature, whose mean errors reached 21%)."}, "notes": ["Perturbation theory here doesn't take r²SCAN with spin, so the electronic permittivity is HSE06's, on the same structure.", "The indices and the reflectance, at normal incidence, hold well below the gap and above the vibrations, and the polarisability is by Clausius and Mossotti's relation. A single permittivity is a mean over directions, and the single index and the reflectance follow from the mean electronic permittivity. The principal indices are listed lowest first, and the birefringence is their spread.", "Tensors have x along a and y in the plane of a and b, and a Born tensor is that of the atom at its site's listed position, with a row for each direction of the field. An element's sites are numbered in the structure's order.", "The listed frequencies are harmonic, at Γ and transverse, with each degenerate set given once. Stability away from Γ wasn't calculated.", "The values leave out spin–orbit coupling.", "The remaining notes are on the crystal's structure and ground state.", "r²SCAN binds trivalent Yb too weakly, by about 0.6 eV for each Yb atom beyond its usual error, and divalent YbCl₂ by 0.4, in our tests against measurement. It also puts Yb's filled 4f levels too high, which narrows the gap of a compound of divalent Yb or closes it.", "Beside the open 4f shell of trivalent Ce, Eu or Yb, the gap in r²SCAN usually opens at the 4f levels, and was 4 to 8 times too narrow in our tests on five oxides.", "r²SCAN can choose the wrong magnetic order, or give one to a crystal that really has none."], "caution": "Some of these results are doubtful; see the notes after them.", "structure": {"cell": {"a": 5.9, "b": 6.506, "c": 6.856, "alpha": 73.89, "beta": 77.69, "gamma": 70.92}, "sites": [["Yb", "2i", 0.2424, 0.2006, 0.3657], ["Mo", "2i", 0.3815, 0.356, 0.7643], ["O", "2i", 0.0944, 0.5201, 0.6989], ["O", "2i", 0.3608, 0.251, 0.0292], ["O", "2i", 0.4197, 0.4775, 0.3077], ["O", "2i", 0.475, 0.1312, 0.63], ["Cl", "2i", 0.0007, 0.9652, 0.2716]], "relaxed_in": "r²SCAN", "starting_structure": "a calculated one from the Materials Project"}, "values": {"static_permittivity": 8.84, "electronic_permittivity": 3.44, "ionic_permittivity": 5.41, "refractive_index": 1.85, "principal_refractive_indices": [1.817, 1.855, 1.888], "birefringence": 0.071, "reflectance_below_the_gap": 0.089, "electronic_polarisability_Å3_per_formula_unit": 12.7, "static_permittivity_tensor": [[9.19, 0.7, -0.64], [0.7, 8.69, -0.39], [-0.64, -0.39, 8.64]], "electronic_permittivity_tensor": [[3.44, 0.11, -0.05], [0.11, 3.38, -0.03], [-0.05, -0.03, 3.48]], "born_charges_e": [{"site": "Yb", "mean": 4.47, "tensor": [[4.54, 0.16, -0.01], [0.25, 4.49, -0.21], [-0.19, -0.15, 4.38]]}, {"site": "Mo", "mean": 4.61, "tensor": [[4.39, 0.24, -0.34], [0.03, 4.55, -0.06], [0.06, 0.05, 4.89]]}, {"site": "O1", "mean": -1.86, "tensor": [[-2.62, 1.35, -0.52], [1.54, -2.05, 0.51], [-0.57, 0.33, -0.91]]}, {"site": "O2", "mean": -1.94, "tensor": [[-0.71, -0.02, 0.35], [-0.01, -0.75, 0.45], [0.22, 0.3, -4.37]]}, {"site": "O3", "mean": -1.93, "tensor": [[-2.81, -1.63, 0.71], [-1.45, -1.79, 0.54], [0.62, 0.41, -1.19]]}, {"site": "O4", "mean": -2.25, "tensor": [[-1.49, 0.14, -0.33], [0.02, -3.52, -1.23], [-0.43, -1.07, -1.74]]}, {"site": "Cl", "mean": -1.1, "tensor": [[-1.29, -0.25, 0.14], [-0.39, -0.94, 0.01], [0.3, 0.11, -1.07]]}], "infrared_active_frequencies_cm-1": [90, 121, 130, 153, 166, 183, 203, 229, 234, 280, 300, 329, 354, 416, 731, 835, 891, 958], "permittivity_that_each_adds": [0.19, 0.35, 0.75, 0.43, 0.99, 0.95, 0.31, 0.05, 0.14, 0.04, 0.01, 0.05, 0.02, 0.11, 0.41, 0.29, 0.3, 0.03], "other_optical_frequencies_cm-1": [64, 85, 88, 97, 106, 115, 148, 184, 201, 217, 232, 236, 296, 318, 341, 368, 410, 784, 831, 858, 963], "highest_polar_longitudinal_frequency_cm-1": 1004}, "ground_state": {"method": "r²SCAN", "program": "dft", "energy_above_hull_meV_per_atom": 0, "magnetic_order": "ferromagnetic", "kind_of_order_is_decided_in_this_method": false}, "notes_on_the_results": {"notes": ["Of the 5.41 that the ions add to the mean permittivity, 0.99 comes from the vibration at 166 cm⁻¹ (kinetic energy 45% O, 33% Yb and 12% Mo), 0.95 from that at 183 cm⁻¹ (38% Yb, 29% O, 20% Cl and 12% Mo) and 0.75 from that at 130 cm⁻¹ (32% Cl, 27% Yb, 24% O and 17% Mo). The lowest vibration that adds 0.1 or more is at 90 cm⁻¹ (63% Cl, 25% O and 10% Mo), and adds 0.19. The polar vibrations' mean frequency, weighted by what each adds and taken over inverse squares, is 169 cm⁻¹.", "The lowest optical vibration's kinetic energy is 38% Cl, 36% Yb and 20% O, and the highest one's 99% O.", "Where the gap without exact exchange is narrow or closed, as it is here, HSE06's electronic permittivity can be far off.", "The structure's symmetry forbids piezoelectricity.", "For comparison, the crystal was relaxed again and calculated wholly in PBEsol, with a U of 4.38 eV on Mo and 5.4 eV on Yb. Its volume there is 1.3% smaller. Its gap on the k-mesh is then 0.97 eV. That gives a mean electronic permittivity of 4.00 and a static one of 9.61, with the lowest vibration at 61 cm⁻¹. That relaxation, and any run in PBEsol with phonons or Berry phases, count in this record's times, but not in its values.", "The remaining notes are on the crystal's structure and ground state.", "The crystal's relaxation began in space group C2/m with 14 atoms in the primitive cell, and didn't keep that symmetry.", "Learned potentials relaxed some other structures of this formula and put them higher, and DFT didn't calculate them, so one may still be lower.", "The magnetic order is undecided, since the lowest states are too close to rank with confidence."]}, "run_times": {"this_property": ["r²SCAN finite-difference Γ-point phonons with their ground state (14 atoms, 175 k-points, spin-polarised): 54 min on 16 vCPUs (AMD EPYC).", "r²SCAN single point with Berry-phase polarisation, 43 runs (14 atoms, 252 k-points, spin-polarised): 4.3 to 16 min each on 16 vCPUs (AMD EPYC), summing to 5.7 h.", "HSE06 single point (14 atoms, 36 k-points, spin-polarised): 13 min on 16 vCPUs (AMD EPYC).", "HSE06 DFPT permittivity and Born charges with their ground state (14 atoms, 36 k-points, spin-polarised): 43 min on 32 vCPUs (AMD EPYC).", "PBEsol+U single point, 5 runs (spin-polarised): from 18 s (28 atoms, 24 k-points) to 2.8 min (28 atoms, 128 k-points) on 16 vCPUs (AMD EPYC), summing to 7.2 min.", "PBEsol+U search for the lowest filling of the orbitals (28 atoms, 8 k-points, spin-polarised, light settings): 11 min on 4 vCPUs (AMD EPYC).", "PBEsol+U relaxation (28 atoms, 48 k-points, spin-polarised, 7 steps): 5.8 min on 16 vCPUs (AMD EPYC).", "PBEsol+U single point with band energies, 2 runs (14 atoms, 192 k-points, spin-polarised): 43 s (bands at 44 k-points) and 82 s (bands at 302 k-points) on 16 vCPUs (AMD EPYC).", "PBEsol+U DFPT Γ-point phonons, permittivity and Born charges with their ground state (14 atoms, 96 k-points, spin-polarised): 49 min on 16 vCPUs (AMD EPYC).", "Together these used 150 vCPU-hours."]}}